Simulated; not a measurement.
{"formula": "CuMgV2O7", "space_group": "P2/c", "property": "magnetic ground state among collinear orders", "method": {"name": "r²SCAN", "program": "dft", "known_error": "On insulators without a U in our tests, it told rightly whether a magnet has a net moment or is an antiferromagnet in 124 of 135, missed measured ordered moments by 0.4 μB on average, and gave an order to 9 of 22 that really have none. Its competing phases and elements may have used any of our builds. Put on one zero, their energies agreed within 0.13 meV per atom in nine of ten, but about one magnetic run in fifty ended in another state."}, "notes": ["The moments are spins alone, and a site's is that within a sphere whose radius is about 0.4 of its atom's shortest bond.", "A label such as Cu1 counts that element's sites, in the structure's order."], "caution": "Some of these results are doubtful; see the notes after them.", "values": {"magnetic_order": "antiferromagnetic", "kind_of_order_is_decided_in_this_method": true, "net_moment_μB_per_formula_unit": 0.0, "site_moments_μB": {"Cu1": [0.65, -0.65], "Cu2": [0.66, -0.66], "O3": [0.07, -0.07], "O4": [0.04, -0.04], "O6": [0.05, -0.05], "O7": [0.07, -0.07], "O9": [0.05, -0.05], "O10": [0.04, -0.04]}, "list_of_orders": [{"order": "the ground state's order (spins opposed in all of the Cu2–Cu2 pairs at 4.33 Å, none of the Cu1–Cu2 pairs at 5.14 Å and all of the Cu1–Cu1 pairs at 5.19 Å)", "energy_meV_per_magnetic_atom": -7.6}, {"order": "spins opposed in none of the Cu2–Cu2 pairs at 4.33 Å, none of the Cu1–Cu2 pairs at 5.14 Å and all of the Cu1–Cu1 pairs at 5.19 Å", "energy_meV_per_magnetic_atom": -7.5}, {"order": "spins opposed in none of the Cu2–Cu2 pairs at 4.33 Å, half of the Cu1–Cu2 pairs at 5.14 Å and all of the Cu1–Cu1 pairs at 5.19 Å", "energy_meV_per_magnetic_atom": -7.2}, {"order": "parallel spins", "energy_meV_per_magnetic_atom": 0}]}, "structure": {"cell": {"a": 9.71, "b": 8.307, "c": 10.171, "beta": 96.5}, "sites": [["Cu", "2e", 0, 0.0616, 0.25], ["Cu", "4g", 0.2967, 0.4291, 0.9087], ["Mg", "2e", 0, 0.428, 0.25], ["Mg", "4g", 0.3522, 0.0672, 0.9199], ["V", "4g", -0.0116, 0.2216, 0.5451], ["V", "4g", 0.3299, 0.2851, 0.2098], ["V", "4g", 0.3318, 0.2408, 0.6235], ["O", "2f", 0.5, 0.3586, 0.25], ["O", "4g", -0.0437, 0.4004, 0.6066], ["O", "4g", 0.0258, 0.2318, 0.1264], ["O", "4g", 0.1036, 0.0755, 0.8841], ["O", "4g", 0.1613, 0.1686, 0.5928], ["O", "4g", 0.2222, 0.4253, 0.2692], ["O", "4g", 0.3066, 0.256, 0.0395], ["O", "4g", 0.3169, 0.1111, 0.2847], ["O", "4g", 0.3549, 0.2647, 0.7931], ["O", "4g", 0.3443, 0.4113, 0.5398], ["O", "4g", 0.4295, 0.0925, 0.5683]], "relaxed_in": "r²SCAN", "starting_structure": "a calculated one from the Materials Project"}, "ground_state": {"method": "r²SCAN", "program": "dft", "energy_above_hull_meV_per_atom": 11}, "notes_on_the_results": {"notes": ["By their coarse meshes of k-points, the list's energies can be several meV off.", "The crystal's relaxation moved far from the starting structure.", "Spins are opposed in all of the Cu2–Cu2 pairs at 4.33 Å and in none of the Cu1–Cu2 pairs at 5.14 Å. The spins form alternating (111) layers, 1.9 to 3.3 Å apart.", "This is the lowest state found from 27 collinear starts. The list's distances and energies, per Cu, are from rougher runs with fewer k-points, on the structure relaxed from parallel spins. With the full k-points, and relaxed only where that promised a gain, this state lies 7.6 meV per Cu below parallel spins. Relaxing this order promised next to no gain, so its structure is the one to which the parallel start relaxed. The list leaves out further states, from −6.9 up.", "Without a U, the gap in r²SCAN of a compound with moments on an open d shell can be several times too narrow."]}}